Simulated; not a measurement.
{"formula": "AgAlTeSe", "space_group": "Cc", "property": "lattice thermal conductivity", "of": {"temperature_K": 300}, "method": {"name": "the phonons' Boltzmann equation with three-phonon, four-phonon and isotope scattering, and wave-like tunnelling between branches, on forces from r²SCAN+rVV10", "program": "The DFT code, phono3py 4.13 and FourPhonon 1.3, with our own scripts for the force constants", "known_error": "In our test of r²SCAN near 300 K on 44 crystals that are bonded in three dimensions, it lay typically 13% above single crystals' measured values and 50% above polycrystals', and one in ten was off by a factor of 2."}, "notes": ["Te and Se are ordered here on sites with like surroundings, over which a real sample may mix them at random. The conductivity is the ordered model's. Scattering by disorder is left out, so the disordered alloy's may be several times lower, above all where it mixes unlike masses.", "The conductivity is a mean over directions, for the perfect lattice as it is at 0 K, whether or not that survives to this temperature.", "The force constants were fitted to the forces in 178 randomly displaced supercells, with Born charges found by perturbation theory with r²SCAN.", "The strongest bonds set the cubic forces' share, which says little of a loosely held atom.", "The carriers' medians are weighted by the heat that each mode carries, and that of the free path needn't be the product of the other two. These medians follow whichever modes still carry the heat, so more scattering can raise them.", "Branches are counted from the lowest at each wavevector.", "The phonons' mesh has 1,458 wavevectors, and a listed mode's share of the heat is that of all its equivalent wavevectors together. The modes nearest Γ also stand for the longer waves that the mesh misses, so their shares, and those of the lowest frequencies, depend on the mesh. The four-phonon rates are sampled at random, so the lifetime and share of a mode that is scattered mostly that way can be far off.", "Tunnelling between branches is in the conductivity, and is left out of the shares of the heat and of the medians.", "The grains' walls are taken to scatter every phonon. The values by axis within one grain have the bulk crystal's tunnelling.", "Wavevectors q are in the reciprocal axes of the conventional cell.", "The values leave out spin–orbit coupling.", "The remaining notes are on the crystal's structure and ground state.", "r²SCAN+rVV10 puts Cu's and Ag's filled d levels too high, so such a compound's gap is typically 0.6 to 1.1 eV too narrow, and can close."], "structure": {"cell": {"a": 8.705, "b": 8.71, "c": 7.09, "beta": 126.13}, "sites": [["Ag", "4a", 0, 0.1357, 0], ["Al", "4a", 0.023, 0.3859, 0.4986], ["Te", "4a", 0.1528, 0.1362, 0.7495], ["Se", "4a", 0.1247, 0.3927, 0.2487]], "relaxed_in": "r²SCAN+rVV10", "starting_structure": "a calculated one from the Open Quantum Materials Database"}, "values": {"conductivity_W_per_m_K": 0.98, "conductivity_by_axis_W_per_m_K": {"a": 1.1, "b": 0.92, "c": 1.0}, "principal_conductivities_W_per_m_K": [0.92, 0.95, 1.1], "isotopically_pure_conductivity_W_per_m_K": 0.98, "conductivity_in_100_nm_grains_W_per_m_K": 0.72, "conductivity_by_axis_within_one_100_nm_grain_W_per_m_K": {"a": 0.75, "b": 0.69, "c": 0.74}, "frequency_below_which_heat_is_carried_in_100_nm_grains_cm-1": {"50%": 35, "90%": 116}, "percent_of_heat_by_the_lowest_three_branches_in_100_nm_grains": 52, "lattice_thermal_diffusivity_mm2_per_s": 0.68, "isochoric_heat_capacity_MJ_per_m3_K": 1.43, "heat_carriers": {"median_free_path_nm": 21, "median_speed_km_per_s": 1.5, "median_lifetime_ps": 12, "percent_of_heat_capacity_that_carries_half_the_heat": 0.63}, "frequency_below_which_heat_is_carried_cm-1": {"50%": 24, "90%": 99}, "percent_of_heat_by_frequency_cm-1": {"0 to 20": 41, "20 to 40": 28, "40 to 60": 14, "60 to 80": 3, "80 to 100": 4, "100 to 120": 3, "120 to 140": 1, "140 to 160": 1, "over 160": 5}, "percent_of_heat_by_branch": {"1": 27, "2": 27, "3": 11, "4": 5, "5": 10, "6": 4, "7 to 24": 17}, "modes_that_carry_the_most_heat": [{"branch": 2, "at": "q = (1/9, 0, 0)", "equivalent_wavevectors": 2, "frequency_cm-1": 8, "speed_km_per_s": 1.7, "lifetime_ps": 210, "percent_of_heat": 3.6}, {"branch": 2, "at": "q = (1/9, 1/9, −1/9)", "equivalent_wavevectors": 4, "frequency_cm-1": 15, "speed_km_per_s": 2.1, "lifetime_ps": 76, "percent_of_heat": 3.2}, {"branch": 2, "at": "q = (1/9, 0, −1/9)", "equivalent_wavevectors": 2, "frequency_cm-1": 10, "speed_km_per_s": 1.9, "lifetime_ps": 120, "percent_of_heat": 2.5}, {"branch": 1, "at": "q = (1/9, 1/9, 0)", "equivalent_wavevectors": 4, "frequency_cm-1": 11, "speed_km_per_s": 1.9, "lifetime_ps": 77, "percent_of_heat": 2.5}, {"branch": 2, "at": "q = (0, 1/9, 0)", "equivalent_wavevectors": 2, "frequency_cm-1": 10, "speed_km_per_s": 2.2, "lifetime_ps": 98, "percent_of_heat": 2.1}, {"branch": 1, "at": "q = (1/9, 1/9, −1/9)", "equivalent_wavevectors": 4, "frequency_cm-1": 10, "speed_km_per_s": 1.8, "lifetime_ps": 66, "percent_of_heat": 2.1}, {"branch": 1, "at": "q = (1/9, 0, −1/9)", "equivalent_wavevectors": 2, "frequency_cm-1": 8, "speed_km_per_s": 1.5, "lifetime_ps": 150, "percent_of_heat": 1.9}, {"branch": 3, "at": "q = (0, 1/9, 0)", "equivalent_wavevectors": 2, "frequency_cm-1": 17, "speed_km_per_s": 3.8, "lifetime_ps": 29, "percent_of_heat": 1.8}], "heat_capacity_weighted_anharmonic_linewidth_percent_of_frequency": 3.9, "cubic_forces_at_classical_thermal_displacements_percent_of_harmonic": 21, "four_phonon_percent_of_heat_carrying_phonons_scattering": 25, "tunnelling_percent_of_conductivity": 10}, "ground_state": {"method": "r²SCAN+rVV10", "program": "dft", "energy_above_hull_meV_per_atom": 25, "magnetic_order": "none"}, "notes_on_the_results": {"notes": ["The direction of the lowest principal value lies along b.", "The conductivity would be 34% higher without four-phonon scattering, and 1% lower in the relaxation-time approximation.", "Our own correction for the longest sound waves, which phono3py's mesh samples poorly, gives 12% of the conductivity.", "Tunnelling isn't calculated again for the mean values without four-phonon scattering, with one isotope of each element and in grains, but is held at 0.10 W/(m K).", "By the fitted force constants, the lowest optical mode at Γ is 27 cm⁻¹, moving the atoms mostly along b, with 61% of its kinetic energy on Ag, 21% on Te and 16% on Se; and the lowest mode of the waves that double the cell, at q = (0, 0, 1/2), is 27 cm⁻¹, with 61% of its kinetic energy on Ag, 26% on Te and 12% on Se. Under 40 cm⁻¹ the fit can be off by tens of cm⁻¹, and can hide a weak instability.", "A separate calculation of its harmonic spectrum, by frozen waves, found no imaginary mode at its own wavevectors."]}, "run_times": {"this_property": ["Drawing of randomly displaced supercells: 2 s on 4 vCPUs (AMD EPYC).", "r²SCAN+rVV10 single point, 160 runs: from 9 s (24 atoms, 12 k-points) to 35 s (40 atoms, 9 k-points) on 16 vCPUs (AMD EPYC), summing to 42 min.", "r²SCAN+rVV10 single point, 22 runs (24 atoms, 9 k-points): 18 to 46 s each on 4 vCPUs (AMD EPYC), summing to 8.9 min.", "r²SCAN DFPT permittivity and Born charges with their ground state (8 atoms, 75 k-points, 6×6×6 k-mesh for the density and further k-points of its own for the field's response): 1.9 min on 16 vCPUs (AMD EPYC).", "phono3py and FourPhonon, phonon Boltzmann transport with three-phonon scattering and randomly sampled four-phonon processes, after a fit of force constants to given forces (8 atoms, 1,458 three-phonon q-points): 5.2 min on 16 vCPUs (AMD EPYC).", "Together these used 14 vCPU-hours."]}}